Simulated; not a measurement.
{"formula": "Li5MnN4", "space_group": "Pmmn", "property": "spin–orbit splittings at the band edges", "method": {"name": "r²SCAN with spin–orbit coupling", "program": "dft", "known_error": "In our tests on 11 semiconductors with no atom heavier than tellurium, r²SCAN's split-off energies were typically 5% under the measured ones (in Carrier and Wei, arXiv:cond-mat/0403409), while its gaps are usually too narrow, and its spin splittings have had only one test against measurement (Sakano et al., arXiv:1205.3005)."}, "notes": ["The bands, and so the gap, were made self-consistent with spin–orbit coupling, with no atom moved.", "The crystal has an inversion, which with time reversal keeps every level twofold, so no band's spins are split.", "The remaining notes are on the crystal's structure and ground state.", "The gap in r²SCAN is typically 20 to 30% too narrow, by our tests."], "structure": {"origin_choice": 2, "cell": {"a": 6.339, "b": 6.436, "c": 4.796}, "sites": [["Li", "2a", 0.25, 0.25, 0.1828], ["Li", "8g", 0.0072, 0.5482, 0.2563], ["Mn", "2b", 0.25, 0.75, 0.7801], ["N", "4e", 0.25, 0.53, 0.9736], ["N", "4f", 0.5285, 0.25, 0.4145]], "relaxed_in": "r²SCAN", "starting_structure": "a guess, made by putting other elements into another crystal's structure, and relaxing or resizing it with learned potentials"}, "values": {"r²SCAN_gap_without_the_coupling_eV": 1.19, "r²SCAN_gap_with_the_coupling_eV": 1.19, "valence_top_at": "Γ", "conduction_bottom_at": "Γ", "valence_spin_splitting_meV": 0, "valence_spin_splitting_coefficient_α_eV_Å": 0, "conduction_spin_splitting_meV": 0, "conduction_spin_splitting_coefficient_α_eV_Å": 0}, "ground_state": {"method": "r²SCAN", "program": "dft", "energy_above_hull_meV_per_atom": 19, "magnetic_order": "none"}, "notes_on_the_results": {"notes": ["Without the coupling, neither edge is a threefold level that lies clear of the other bands, so no split-off energy is given."]}, "run_times": {"this_property": ["r²SCAN+SOC single point with band energies (20 atoms, 48 k-points, with a search for the band edges over many further k-points): 20 s on 16 vCPUs (Intel Xeon)."]}}